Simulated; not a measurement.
{"formula": "Pt5SiBi", "space_group": "P4/mmm", "property": "electric field gradients and quadrupole couplings", "method": {"name": "r²SCAN", "program": "dft", "known_error": "These runs use's own PAW data, which differ from the ground state's."}, "notes": ["Spin–orbit coupling is left out, which can move the gradients at and beside Pt and Bi. In our tests it moved some heavy elements' by next to nothing, and Bi's in Bi₂Se₃ by over half."], "caution": "Some of these results are doubtful; see the notes after them.", "structure": {"cell": {"a": 3.988, "c": 7.38}, "sites": [["Pt", "1a", 0, 0, 0], ["Pt", "4i", 0, 0.5, 0.3065], ["Si", "1b", 0, 0, 0.5], ["Bi", "1c", 0.5, 0.5, 0]], "relaxed_in": "r²SCAN", "starting_structure": "a calculated one from the Alexandria database"}, "values": {"sites": {"Pt1": {"Vzz_1e21_V_per_m2": -13.9, "asymmetry": 0.0}, "Pt2": {"Vzz_1e21_V_per_m2": -7.31, "asymmetry": 0.08}, "Si": {"Vzz_1e21_V_per_m2": 0.29, "asymmetry": 0.0}, "Bi": {"Vzz_1e21_V_per_m2": 22.7, "asymmetry": 0.0, "Vzz_axis": "along c", "isotope": "209Bi", "quadrupole_coupling_size_MHz": 231, "highest_NQR_line_MHz": 38.5}}}, "ground_state": {"method": "r²SCAN", "program": "dft", "energy_above_hull_meV_per_atom": 72, "magnetic_order": "none"}, "notes_on_the_results": {"notes": ["The gradients are for atoms at rest. Vzz is the tensor's principal value of largest size. A coupling is the size of eQVzz/h, for the isotope's tabulated quadrupole moment Q (Stone, IAEA, INDC(NDS)-0833, 2021, and for Bi arXiv:2503.19488). A site's number counts its element's sites in the structure's order.", "By Löwdin's projections in the DFT code, Bi's p orbital along the axis of Vzz holds 0.99 electrons, and the two across it 1.01 each on average. These counts move charge from anions to cations, so they compare only between sites with like neighbours, and to about 0.03 electron. In our tests an imbalance of under 0.2 electron followed the gradient poorly.", "The gradient at Pt1 and Pt2 is what is left of large parts that cancel.", "At Pt1, Pt2 and Si, a coarser mesh of k-points may change the gradient by up to a quarter, or by 0.04 × 10²¹ V/m² where it is small.", "We haven't compared a gradient at Pt1 and Pt2 with measurement, so the known error doesn't cover it."]}, "run_times": {"this_property": ["r²SCAN single point with electric field gradients (7 atoms, 3,388 k-points): 84 s on 4 vCPUs (Intel Xeon).", "r²SCAN single point with electric field gradients on a coarser k-mesh as a check (7 atoms, 1,452 k-points): 22 s on 4 vCPUs (Intel Xeon).", "r²SCAN single point (7 atoms, 810 k-points): 20 s on 4 vCPUs (AMD EPYC).", "Together these used 8.4 vCPU-minutes."]}}